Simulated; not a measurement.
{"formula": "FrVMo2O8", "space_group": "P-3m1", "property": "magnetic ground state among collinear orders", "method": {"name": "r²SCAN+U (U = 1 eV on V and 2.7 eV on Mo)", "program": "dft", "known_error": "On oxides and halides with a U in our tests, it told rightly whether a magnet has a net moment or is an antiferromagnet in 158 of 184, missed measured ordered moments by 0.3 μB on average, and gave an order to 10 of 11 that really have none."}, "notes": ["The moments are spins alone, and a site's is that within a sphere whose radius is about 0.4 of its atom's shortest bond.", "The values with spin–orbit coupling rest on a further run, with no atom moved and the spins started along c. All the others leave it out.", "Nearly all the compounds of Fr from which the hull is built are copies of like elements' compounds, so a missing competing phase is likelier than usual.", "In our tests on oxides, the gap in r²SCAN with a U missed measured ones by 0.5 eV on average, and was about as often too wide as too narrow.", "The nearest spins form triangles, whose three spins can't all be opposed. So a non-collinear order, which this search leaves out, may be lower."], "caution": "Some of these results are doubtful; see the notes after them.", "values": {"magnetic_order": "antiferromagnetic", "kind_of_order_is_decided_in_this_method": true, "net_moment_μB_per_formula_unit": 0.0, "site_moments_μB": {"V": [1.47, -1.47]}, "with_spin_orbit": {"sizes_of_spin_moments_μB": {"V": 1.47}}, "without_it_on_the_same_k_points": {"sizes_of_spin_moments_μB": {"V": 1.47}}, "list_of_orders": [{"order": "the ground state's order (spins opposed in 2/3 of the V–V pairs at 5.72 Å and all at 8.30 Å)", "energy_meV_per_magnetic_atom": -2.3}, {"order": "spins opposed in 2/3 of the V–V pairs at 5.72 Å and none at 8.30 Å", "energy_meV_per_magnetic_atom": -2.2}, {"order": "spins opposed in none of the V–V pairs at 5.72 Å and all at 8.30 Å", "energy_meV_per_magnetic_atom": 0.0}, {"order": "parallel spins", "energy_meV_per_magnetic_atom": 0}]}, "structure": {"cell": {"a": 5.724, "c": 8.297}, "sites": [["Fr", "1a", 0, 0, 0], ["V", "1b", 0, 0, 0.5], ["Mo", "2d", "1/3", "2/3", 0.2937], ["O", "2d", "1/3", "2/3", 0.0858], ["O", "6i", 0.1627, 0.8373, 0.3602]], "relaxed_in": "r²SCAN+U (U = 1 eV on V and 2.7 eV on Mo)", "starting_structure": "a guess, made by putting other elements into another crystal's structure, with its cell estimated from like compounds, by learned potentials and a fit to DFT's volumes"}, "ground_state": {"method": "r²SCAN+U", "program": "dft", "energy_above_hull_meV_per_atom": 0}, "notes_on_the_results": {"notes": ["By their coarse meshes of k-points, the list's energies can be several meV off.", "Spins are opposed in 2/3 of the V–V pairs at 5.72 Å and in all at 8.30 Å. The spins form alternating (011) layers, 4.3 Å apart.", "This is the lowest state found from five collinear starts. The list's distances and energies, per V, are from rougher runs with fewer k-points, on the structure relaxed from parallel spins. With the full k-points, and relaxed only where that promised a gain, this state lies 2.3 meV per V below parallel spins. Relaxing this order promised next to no gain, so its structure is the one to which the parallel start relaxed. The list leaves out the state without moments, which lies at +1530.", "The electrons with a U may settle in several states, and this is the lowest that a search found in this cell. A run that starts from free atoms' orbitals, with high parallel spins, ends instead in a metal. Before DFT's relaxation, which may have begun from a structure that a learned potential had relaxed, that lies 21 meV per atom above the lowest state that a search of the orbitals finds."]}}